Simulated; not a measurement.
{"formula": "Ca2PdCu4Ge3", "space_group": "P-4m2", "property": "plasma frequency and Fermi velocity", "method": {"name": "r²SCAN", "program": "The DFT code and BoltzTraP2 26.3.1", "known_error": "In our tests on 28 metals, its plasma frequencies missed the measured ones by 13% in the median and were mostly too high, most of all in the magnets Fe and FeSn, at 1.7 and 2.6 times the measured."}, "notes": ["BoltzTraP2 interpolated the bands from 312 irreducible k-points. The sums over the Fermi surface are at 300 K, without spin–orbit coupling. The plasma frequency is Drude's, unscreened. All electrons are taken to have one mean free path λ, which isn't calculated. Correlations that make electrons heavier are left out."], "structure": {"cell": {"a": 4.094, "c": 10.236}, "sites": [["Ca", "2g", 0, 0.5, 0.2532], ["Pd", "1a", 0, 0, 0], ["Cu", "1c", 0.5, 0.5, 0.5], ["Cu", "1d", 0, 0, 0.5], ["Cu", "2g", 0, 0.5, 0.8603], ["Ge", "1b", 0.5, 0.5, 0], ["Ge", "2g", 0, 0.5, 0.6293]], "relaxed_in": "r²SCAN", "starting_structure": "a calculated one from the Alexandria database"}, "values": {"plasma_frequency_eV": 4.83, "rms_fermi_velocity_1e5_m_per_s": 6.36, "resistivity_times_mean_free_path_1e-16_ohm_m2": 13.9, "lowest_plasma_frequency_eV": 2.54, "highest_plasma_frequency_eV": 5.64, "resistivity_times_mean_free_path_along_best_axis_1e-16_ohm_m2": 10.4, "resistivity_times_mean_free_path_along_worst_axis_1e-16_ohm_m2": 43.9}, "ground_state": {"method": "r²SCAN", "program": "dft", "energy_above_hull_meV_per_atom": 73, "magnetic_order": "none"}, "notes_on_the_results": {"notes": ["The plasma frequency is 5.64 eV in the ab plane and 2.54 along c, with a root mean square of 4.83. On their own k-mesh, these sums have 0.38 states per eV and atom at the Fermi level.", "The resistivity times λ is 10.4 × 10⁻¹⁶ Ω m² in the ab plane and 43.9 along c, with a harmonic mean of 13.9."]}, "run_times": {"this_property": ["r²SCAN single point with band energies (10 atoms, 256 k-points, bands at 56 k-points): 38 s on 4 vCPUs (Intel Xeon).", "r²SCAN single point with band energies, 4 runs (10 atoms, 256 k-points): from 11 s (bands at 135 k-points) to 28 s (bands at 320 k-points) on 16 vCPUs (AMD EPYC), summing to 92 s.", "BoltzTraP2, band interpolation and Boltzmann transport, 3 runs (10 atoms, 7 bands): from 7 s (312 irreducible k-points) to 10 s (135 irreducible k-points) on 4 vCPUs (Intel Xeon), summing to 26 s.", "Together these used 29 vCPU-minutes."]}}